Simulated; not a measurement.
{"formula": "Co4Ni15Ir", "space_group": "P4/mmm", "property": "Mössbauer parameters", "of": {"nucleus": "193Ir"}, "method": {"name": "r²SCAN", "program": "dft", "known_error": "These runs use the DFT code's usual PAW data, as the ground state did."}, "notes": ["The hyperfine field rests on the calculated magnetic order, leaves out its orbital and dipolar parts, which can be as large, and isn't given as a value. It has hardly been tested at this nucleus, and may be several times off.", "Spin–orbit coupling is left out, which can move the gradients at and beside Ir. In our tests it moved some heavy elements' by next to nothing, and Bi's in Bi₂Se₃ by over half.", "The gradients are those of the magnetic state, whose order, uneven filling of the orbitals or slight distortion can give a site a gradient or an asymmetry that the structure's symmetry forbids.", "The remaining notes are on the crystal's structure and ground state.", "r²SCAN puts the magnetic metals Cr, Fe and Co too low in energy beside many of their compounds, so one that has been made can seem unstable, most of all where that element is among its competing phases.", "The magnetic orders were compared without spin–orbit coupling, which is strong on Ir, and can change which is lowest.", "r²SCAN can give a metal moments that are too large, or that the real one lacks, and can choose the wrong order."], "values": {"sites": {"Ir": {"isomer_shift_mm_per_s": 0.67, "quadrupole_splitting_mm_per_s": -0.6, "Vzz_1e21_V_per_m2": -3.88, "asymmetry": 0, "Vzz_axis": "along c", "contact_hyperfine_field_T": null}}}, "structure": {"cell": {"a": 3.556, "c": 17.154}, "sites": [["Co", "2g", 0, 0, 0.2053], ["Co", "2g", 0, 0, 0.4015], ["Ni", "1c", 0.5, 0.5, 0], ["Ni", "2e", 0, 0.5, 0.5], ["Ni", "2h", 0.5, 0.5, 0.2043], ["Ni", "2h", 0.5, 0.5, 0.4017], ["Ni", "4i", 0, 0.5, 0.1063], ["Ni", "4i", 0, 0.5, 0.3031], ["Ir", "1a", 0, 0, 0]], "relaxed_in": "r²SCAN", "starting_structure": "a calculated one from the Alexandria database"}, "ground_state": {"method": "r²SCAN", "program": "dft", "energy_above_hull_meV_per_atom": 30, "magnetic_order": "ferromagnetic"}, "notes_on_the_results": {"notes": ["The parameters are for atoms at rest. Velocities are for the γ ray of 73 keV. The splitting has the sign of eQVzz, for the ground level's tabulated quadrupole moment Q of +751 mb (Stone, IAEA, INDC(NDS)-0833, 2021).", "At Ir, a coarser mesh of k-points changes the quadrupole splitting by 0.03 mm/s.", "At Ir the calculation gives a contact hyperfine field of −56.1 T, counted as positive along the crystal's net spin moment.", "By Löwdin's projections in the DFT code, Ir's d orbitals hold 8.15 electrons, and dxy + dx²−y² − (dxz + dyz)/2 − dz² is −0.03, with z along the axis of Vzz. These counts move charge from anions to cations, so they compare only between sites with like neighbours, and to about 0.03 electron. A positive imbalance makes Vzz more positive, but uneven p orbitals, which aren't counted, often outweigh it.", "The isomer shift is against Ir metal, from the density at the nucleus by a straight line that is fitted to the measured shifts of 7 sites. So few sites make the known error itself unsure, and five of them are complex ions, which we calculated in salts of our own choice."]}, "run_times": {"this_property": ["r²SCAN single point with electric field gradients (20 atoms, 900 k-points, spin-polarised): 1.9 min on 16 vCPUs (Intel Xeon).", "r²SCAN single point with electric field gradients on a coarser k-mesh as a check (20 atoms, 392 k-points, spin-polarised): 7.0 min on 4 vCPUs (Intel Xeon).", "r²SCAN single point (20 atoms, 968 k-points, spin-polarised): 4.7 min on 16 vCPUs (Intel Xeon).", "Together these used 2.2 vCPU-hours."]}}